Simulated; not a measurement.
{"formula": "In3Ga2Bi", "space_group": "Pn-3m", "property": "relaxed structure and formation energy", "method": {"name": "r²SCAN", "program": "dft", "known_error": "On alloys and other crystals with few anions or none in our tests, it missed measured formation enthalpies by 0.05 eV per atom and volumes by 1.5% on average. Its competing phases and elements may have used any of our builds. Put on one zero, their energies agreed within 0.13 meV per atom in nine of ten, but about one magnetic run in fifty ended in another state."}, "notes": ["A learned potential took the relaxation's first steps, and DFT finished it. No distortion of lower symmetry was looked for, except any that an order of spins or orbitals brings, so the crystal may be unstable against one.", "The hull is built from a list of measured and predicted phases of these elements, in the same method. Most of those were relaxed by a learned potential and then loosely by DFT, which in a few left the potential's cell as it was.", "Without spin–orbit coupling, which lowers free atoms of Tl, Pb, Bi and Po, the cohesive energy is too high.", "The states at the Fermi level are averaged over about 0.1 eV.", "The formation energy is relative to tetragonal In, α-Ga and rhombohedral Bi.", "Our list of phases has no other structure of this formula, so none was compared."], "caution": "Some of these results are doubtful; see the notes after them.", "values": {"formation_energy_eV_per_atom": 0.084, "energy_above_hull_meV_per_atom": 120, "cohesive_energy_eV_per_atom": 2.44, "band_gap_eV": 0.0, "states_at_fermi_level_per_eV_per_atom": 0.5, "unenhanced_sommerfeld_coefficient_mJ_per_K2_per_mol_of_atoms": 1.17, "density_g_per_cm3": 7.09, "volume_Å3_per_atom": 27.06, "magnetic_order": "none", "formation_energy_with_spin_orbit_eV_per_atom": 0.089, "band_gap_with_spin_orbit_eV": 0.0, "states_at_fermi_level_with_spin_orbit_per_eV_per_atom": 0.59, "dimensions_of_bonding": 3, "is_polar": false, "nearest_neighbours_Å": {"Ga–Bi": 2.98, "In–Ga": 2.98}, "neighbours": {"In": "4 Ga at 2.98 Å, 4 In at 3.44 Å and 2 Bi at 3.44 Å", "Ga": "6 In at 2.98 Å and 2 Bi at 2.98 Å", "Bi": "4 Ga at 2.98 Å and 6 In at 3.44 Å"}, "lowest_mixture_of_other_formulas": [{"formula": "InBi", "space_group": "F-43m", "share_of_atoms": 0.333, "formation_energy_eV_per_atom": -0.087, "structure_is_from": "the Materials Project"}, {"formula": "In", "space_group": "Cmce", "share_of_atoms": 0.333, "formation_energy_eV_per_atom": -0.019, "lies_below_the_elements_reference": true, "structure_is_by_analogy": true}, {"formula": "Ga", "share_of_atoms": 0.333}], "energy_above_that_mixture_meV_per_atom": 120}, "structure": {"origin_choice": 2, "cell": {"a": 6.873}, "sites": [["In", "6d", 0.25, 0.75, 0.75], ["Ga", "4b", 0, 0, 0], ["Bi", "2a", 0.25, 0.25, 0.25]], "relaxed_in": "r²SCAN", "before_relaxation": {"source": "a calculated one from the Alexandria database", "space_group": "Pn-3m", "origin_choice": 2, "cell": {"a": 6.966}, "sites": [["In", "6d", 0.25, 0.75, 0.75], ["Ga", "4b", 0, 0, 0], ["Bi", "2a", 0.25, 0.25, 0.25]]}}, "notes_on_the_results": {"notes": ["The values with spin–orbit coupling rest on a further run, with no atom moved. All the others leave it out. The coupling's change in the states at the Fermi level is only rough, above all near a band's edge, since its tetrahedra aren't corrected for the bands' curvature.", "In a separate calculation of its elastic constants at 0 K, a strain lowered the structure's energy, so it came out mechanically unstable. These values are for it undistorted.", "The InBi in the mixture lies 63 meV per atom below a measured form, which is in space group P4/nmm (COD 9008957).", "No moments survive from a start with parallel spins."]}, "run_times": {"relaxation_and_ground_state": ["The learned potential PET-MAD, first guess at the structure, which DFT may not use (12 atoms): 12 s on 4 vCPUs (AMD EPYC).", "r²SCAN single point, 4 runs (12 atoms): from 6 s (5×5×5 k-mesh, spin-polarised, light settings) to 16 s (32 k-points, spin-polarised) on 4 vCPUs, summing to 49 s.", "r²SCAN relaxation (12 atoms, 128 k-points, 4 steps): 19 s on 4 vCPUs (Intel Xeon).", "r²SCAN single point with band energies (12 atoms, 128 k-points, bands at 48 k-points): 40 s on 4 vCPUs (Intel Xeon).", "r²SCAN single point with density of states (12 atoms, 54 k-points, 432-point k-mesh for the density of states): 26 s on 4 vCPUs (Intel Xeon).", "r²SCAN+SOC single point with density of states (12 atoms, 54 k-points, 432-point k-mesh for the density of states): 29 s on 16 vCPUs (Intel Xeon).", "Together these used 17 vCPU-minutes."]}}